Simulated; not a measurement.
{"formula": "AgCl", "space_group": "Fm-3m", "property": "the band gap in the modified Becke–Johnson potential, a semilocal stand-in for a hybrid", "method": {"name": "the mBJ potential, starting from the crystal as relaxed in r²SCAN", "program": "VASP 6.6.1", "run_in": "mBJ", "in_general": "Tran and Blaha's potential (2009) is made for gaps. It is self-consistent on the ground state's structure and magnetic order, without spin–orbit coupling. In our tests against measured gaps, it erred by 0.2 eV without bias for 29 common s–p semiconductors, where r²SCAN was 0.55 too low. mBJ averaged 0.7 too low for wide-gap insulators, 0.4 for empty d shells and 1.3 for copper(I). Open d shells can be far off. VASP gives the potential and its levels, and our own scripts find the band edges.", "caveats": ["The authors of mBJ fitted its two parameters to the measured band gaps of 23 solids, and this crystal may have been among them."]}, "values": {"band_gap_in_mBJ_in_eV": 2.93, "excess_of_the_least_direct_gap_over_the_band_gap_in_mBJ_in_eV": 1.76}, "structure": {"cell": {"a": 5.545}, "sites": [["Ag", "4a", 0, 0, 0], ["Cl", "4b", 0.5, 0.5, 0.5]], "relaxed_in": "r²SCAN", "starting_structure": "a measured one from the Crystallography Open Database"}, "notes_on_the_results": {"notes": ["Band gap in mBJ, by VASP, on the structure that r²SCAN gave: 2.93 eV, indirect, from L to Γ. The least direct gap is 4.70 eV, at a point near k = (0.13, 0, 0). Here k is in the reciprocal axes of the conventional cell.", "The potential's strength c, which follows from the cell's mean of |∇ρ|/ρ, is 1.35. Becke and Johnson's own potential has c = 1.", "Band gap in r²SCAN itself, by our DFT code in the ground state: 1.48 eV, indirect, from L to Γ."]}, "run_times": {"this_calculation": ["VASP, mBJ ground state and band-edge search (2 atoms, 6×6×6 k-mesh): 45 s on 16 vCPUs (Intel Xeon)."]}}